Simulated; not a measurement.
{"formula": "Zr6IrAs2", "space_group": "P-62m", "property": "plasma frequency and Fermi velocity", "method": {"name": "r²SCAN", "program": "The DFT code and BoltzTraP2 26.3.1", "known_error": "In our tests on 28 metals, its plasma frequencies missed the measured ones by 13% in the median and were mostly too high, most of all in the magnets Fe and FeSn, at 1.7 and 2.6 times the measured."}, "notes": ["BoltzTraP2 interpolated the bands from 627 irreducible k-points. The sums over the Fermi surface are at 300 K, without spin–orbit coupling. The plasma frequency is Drude's, unscreened. All electrons are taken to have one mean free path λ, which isn't calculated. Correlations that make electrons heavier are left out."], "values": {"plasma_frequency_eV": 3.36, "rms_fermi_velocity_1e5_m_per_s": 3.37, "resistivity_times_mean_free_path_1e-16_ohm_m2": 15.3, "lowest_plasma_frequency_eV": 2.43, "highest_plasma_frequency_eV": 4.7, "resistivity_times_mean_free_path_along_best_axis_1e-16_ohm_m2": 8.12, "resistivity_times_mean_free_path_along_worst_axis_1e-16_ohm_m2": 27.3}, "structure": {"cell": {"a": 7.584, "c": 3.624}, "sites": [["Zr", "3f", 0.4137, 0, 0], ["Zr", "3g", 0.7435, 0, 0.5], ["Ir", "1a", 0, 0, 0], ["As", "2d", "1/3", "2/3", 0.5]], "relaxed_in": "r²SCAN", "starting_structure": "a calculated one from the Alexandria database"}, "ground_state": {"method": "r²SCAN", "program": "dft", "energy_above_hull_meV_per_atom": 19, "magnetic_order": "none"}, "notes_on_the_results": {"notes": ["The plasma frequency is 2.43 eV in the ab plane and 4.70 along c, with a root mean square of 3.36. On their own k-mesh, these sums have 0.76 states per eV and atom at the Fermi level.", "The resistivity times λ is 27.3 × 10⁻¹⁶ Ω m² in the ab plane and 8.12 along c, with a harmonic mean of 15.3."]}, "run_times": {"this_property": ["r²SCAN single point with band energies (9 atoms, 297 k-points, bands at 49 k-points): 29 s on 4 vCPUs (AMD EPYC).", "r²SCAN single point with band energies, 6 runs (9 atoms, 297 k-points): from 12 s (bands at 120 k-points) to 32 s (bands at 320 k-points) on 16 vCPUs (AMD EPYC), summing to 2.3 min.", "BoltzTraP2, band interpolation and Boltzmann transport, 4 runs (9 atoms, 7 bands): from 2 s (49 irreducible k-points) to 6 s (627 irreducible k-points) on 4 vCPUs (AMD EPYC), summing to 13 s.", "Together these used 39 vCPU-minutes."]}}